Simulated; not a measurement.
{"formula": "BaLaBi2Se6", "space_group": "P2_1/c", "property": "relaxed structure and formation energy", "method": {"name": "r²SCAN+rVV10", "program": "dft"}, "notes": ["A learned potential took the relaxation's first steps, and DFT finished it. No distortion of lower symmetry was looked for, except any that an order of spins or orbitals brings, so the crystal may be unstable against one.", "The values with spin–orbit coupling rest on a further run, with no atom moved. All the others leave it out. In our tests on four compounds of Pb, formation energies lay 0.12 eV per atom below measured enthalpies on average without the coupling, and 0.03 below with it.", "The hull is built from a list of measured and predicted phases of these elements, in the same method. Most of those were relaxed by a learned potential and then loosely by DFT, which in a few left the potential's cell as it was.", "Without spin–orbit coupling, which lowers free atoms of Tl, Pb, Bi and Po, the cohesive energy is too high.", "A label such as Bi1 counts that element's sites, in the structure's order.", "The formation energy is relative to bcc Ba, double hcp La, rhombohedral Bi and trigonal Se.", "Our list of phases has no other structure of this formula, so none was compared.", "Without spin–orbit coupling, the gap in r²SCAN+rVV10 of a compound of Pb, Bi or Po can be far wider than the real one, as it is in PbTe and Bi₂Te₃.", "With spin–orbit coupling a gap in r²SCAN+rVV10 is usually too narrow, so it needn't be nearer the real one than the gap without."], "caution": "Some of these results are doubtful; see the notes after them.", "structure": {"cell": {"a": 4.339, "b": 15.377, "c": 17.187, "beta": 92.87}, "sites": [["Ba", "4e", 0.2469, 0.2144, 0.3304], ["La", "4e", 0.2126, 0.1272, 0.5926], ["Bi", "4e", 0.2339, 0.6235, 0.4702], ["Bi", "4e", 0.2621, 0.5194, 0.701], ["Se", "4e", 0.1809, 0.5396, 0.2006], ["Se", "4e", 0.2116, 0.0802, 0.9104], ["Se", "4e", 0.2602, 0.1672, 0.1318], ["Se", "4e", 0.2624, 0.7088, 0.021], ["Se", "4e", 0.2708, 0.6749, 0.7818], ["Se", "4e", 0.3233, 0.0139, 0.4438]], "relaxed_in": "r²SCAN+rVV10", "before_relaxation": {"source": "a guess, made by putting other elements into another crystal's structure, and relaxing or resizing it with learned potentials", "space_group": "P2_1/c", "cell": {"a": 4.391, "b": 15.47, "c": 17.186, "beta": 92.74}, "sites": [["Ba", "4e", 0.2485, 0.2132, 0.3295], ["La", "4e", 0.2124, 0.1271, 0.592], ["Bi", "4e", 0.2317, 0.6236, 0.4709], ["Bi", "4e", 0.2569, 0.5197, 0.7006], ["Se", "4e", 0.1792, 0.5396, 0.2009], ["Se", "4e", 0.2117, 0.0806, 0.9097], ["Se", "4e", 0.2581, 0.1669, 0.1311], ["Se", "4e", 0.2612, 0.7091, 0.0213], ["Se", "4e", 0.2728, 0.6739, 0.7821], ["Se", "4e", 0.3244, 0.0136, 0.444]]}}, "values": {"formation_energy_eV_per_atom": -1.348, "energy_above_hull_meV_per_atom": 0, "cohesive_energy_eV_per_atom": 4.12, "band_gap_eV": 0.55, "gap_is_direct": false, "least_direct_gap_eV": 1.17, "density_g_per_cm3": 6.77, "volume_Å3_per_atom": 28.63, "magnetic_order": "none", "formation_energy_with_spin_orbit_eV_per_atom": -1.297, "band_gap_with_spin_orbit_eV": 0.31, "least_direct_gap_with_spin_orbit_eV": 0.87, "dimensions_of_bonding": 3, "is_polar": false, "nearest_neighbours_Å": {"Se–Se": 2.44, "Bi–Se": 2.72, "La–Se": 3.04, "Ba–Se": 3.24}, "neighbours": {"Ba": "9 Se at 3.24 to 3.72 Å", "La": "9 Se at 3.04 to 3.32 Å", "Bi1 and Bi2": "6 Se at 2.72 to 3.30 Å [BiSe₆ octahedron, uneven bonds, angles 81 to 98°]", "Se1": "2 Bi at 2.78 and 3.02 Å, 1 La at 3.17 Å and 2 Ba at 3.29 and 3.72 Å", "Se2": "5 Bi at 2.89 to 3.30 Å and 1 Ba at 3.45 Å", "Se3": "3 Bi (1 at 2.78, 1 at 2.95 and 1 at 3.11 Å), 1 La at 3.24 Å and 1 Ba at 3.49 Å", "Se4 and Se5": "1 Bi at 2.72 to 2.76 Å, 2 La at 3.04 to 3.32 Å and 2 Ba at 3.24 to 3.46 Å", "Se6": "1 Se at 2.44 Å, 3 La (1 at 3.05, 1 at 3.15 and 1 at 3.22 Å) and 1 Ba at 3.65 Å"}, "lowest_mixture_of_other_formulas": [{"formula": "BaBi2Se4", "space_group": "P-6", "share_of_atoms": 0.7, "formation_energy_eV_per_atom": -1.04, "structure_is_by_analogy": true}, {"formula": "LaSe2", "space_group": "P2_1/c", "share_of_atoms": 0.3, "formation_energy_eV_per_atom": -2.043, "structure_is_from": "the Materials Project"}], "energy_above_that_mixture_meV_per_atom": -7}, "notes_on_the_results": {"notes": ["With a gap as narrow as this crystal's, r²SCAN+rVV10 can put the wrong valley lowest, as it does in Ge.", "Its formula gives only the ratio of its atoms. Judged by their distances, some form Se2 groups.", "Through its 9 Se, Ba shares faces with 2 Ba, 2 La and 1 Bi, edges with 2 La and 4 Bi, and corners with 4 La and 5 Bi. Through its 9 Se, La shares faces with 2 Ba and 2 La, edges with 2 Ba, 2 La and 4 Bi, and corners with 4 Ba and 1 Bi. Through its 6 Se, Bi1 shares edges with 2 Ba, 2 La and 7 Bi, and corners with 3 Ba and 2 Bi (Bi–Se–Bi 173°). Through its 6 Se, Bi2 shares a face with 1 Ba, edges with 2 Ba, 2 La and 5 Bi, and corners with 2 Ba, 1 La and 2 Bi (Bi–Se–Bi 173°).", "The relaxed crystal is itself among the listed phases, one built by analogy with a form of BaLaBi₂S₆.", "No moments survive from a start with parallel spins.", "The band gap is indirect, from the zone-boundary point k = (0.5, 0.5, 0) to a point near k = (0.01, 0.02, 0.44). The least direct gap lies at a point near k = (0.02, 0, 0.41). Here k is in the reciprocal axes of the conventional cell.", "Its band edges weren't searched for again with spin–orbit coupling, so its gap with that may be too wide."], "on_the_method": {"known_error": "On compounds with a large volume per atom in our tests, it missed measured formation enthalpies by 0.06 eV per atom and volumes by 1.7% on average. Its competing phases and elements may have used any of our builds. Put on one zero, their energies agreed within 0.13 meV per atom in nine of ten, but about one magnetic run in fifty ended in another state."}}, "run_times": {"relaxation_and_ground_state": ["The learned potential PET-MAD, first guess at the structure, which DFT may not use (40 atoms): 18 s on 4 vCPUs (AMD EPYC).", "r²SCAN+rVV10 single point, 4 runs (40 atoms): from 17 s (8 k-points, spin-polarised) to 39 s (40 k-points) on 16 vCPUs (Intel Xeon), summing to 2.1 min.", "r²SCAN+rVV10 relaxation (40 atoms, 16 k-points, 7 steps): 58 s on 16 vCPUs (Intel Xeon).", "r²SCAN+rVV10 single point with band energies, 4 runs (40 atoms, 24 k-points): from 48 s (bands at 10 k-points) to 1.9 min (bands at 75 k-points) on 16 vCPUs (Intel Xeon), summing to 5.1 min.", "r²SCAN+rVV10+SOC single point with band energies (40 atoms, 12 k-points, bands at 15 k-points): 2.9 min on 16 vCPUs (Intel Xeon).", "Together these used 3.0 vCPU-hours."]}}